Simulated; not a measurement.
{"formula": "LaYO3", "space_group": "Pnma", "property": "point defect", "of": {"defect": "Y on La's site"}, "method": {"name": "r²SCAN supercell at one k-point, searched from several starting structures in PBEsol, relaxed in VASP, given its energies by single points in our DFT code, corrected for its size, and set against HSE06's band edges", "program": "VASP 6.6.1 for the supercells' structures, with our DFT code for their energies, our DFT code for the band edges and the permittivity, and pydefect 0.10.1 for the correction", "known_error": "This sort of defect wasn't checked systematically, but donors' levels deeper than 0.1 eV were 0.4 eV from measured ones on average, and anion vacancies' 0.6 eV; formation energies were 0.5 eV off for Schottky and Frenkel pairs, nearly all in halides, and a like calculation of neutral oxygen vacancies was 0.8 eV off. All those tests but the oxygen vacancies' had VASP's energies for the supercells, and not our DFT code's. The cells weren't relaxed again in our DFT code, which would usually change the energies only slightly."}, "notes": ["Charges from +2 to −2 were calculated, in a supercell of 80 atoms whose images lie 11.8 Å apart. There, at one mean-value k-point, away from Γ, VASP relaxed 32 defect structures with PBEsol, and then, with r²SCAN, the best at each charge that the defect held. A relaxation stops, often at its first step in the second functional, once it is predicted to gain under 4 meV more in the first or 8 meV in the second, and that gain is counted. One that runs out of steps may have up to 50 meV left. The size correction (after Kumagai and Oba) uses a static permittivity of 29 to 58 by axis.", "O₂ is taken as no richer than at 1000 K and 1 bar, and all else is at 0 K.", "The remaining notes are on the crystal's structure and ground state.", "The gap in r²SCAN is typically 20 to 30% too narrow, by our tests."], "caution": "Some of these results are doubtful; see the notes after them.", "structure": {"cell": {"a": 6.089, "b": 8.526, "c": 5.884}, "sites": [["La", "4c", 0.049, 0.25, 0.4843], ["Y", "4a", 0, 0, 0], ["O", "4c", 0.4405, 0.25, 0.6296], ["O", "8d", 0.1937, 0.569, 0.692]], "relaxed_in": "r²SCAN", "starting_structure": "a calculated one from the Materials Project"}, "values": {"host_band_gap_eV": 6.31, "stable_charges": [0], "further_charges_may_be_stable": true, "transition_levels": [], "formation_energy_with_fermi_level_at_valence_band_top_eV": {"0": 0.52}, "formation_energy_with_fermi_level_in_mid_gap_eV": 0.52, "growth_for_these_energies": {"favours_the_defect": "most", "chemical_potentials_from_elements_at_0_K_eV": {"Y": -0.47, "La": 0.0}, "in_equilibrium_with": ["the phases into which the crystal would decompose, in its place", "solid La₂O₃ from the Materials Project", "solid Y₂O₃ from the Materials Project"]}}, "ground_state": {"method": "r²SCAN", "program": "our DFT code", "energy_above_hull_meV_per_atom": 16, "magnetic_order": "none"}, "notes_on_the_results": {"notes": ["Aligned by the mean electrostatic potential, HSE06's valence-band top lies 0.73 eV below r²SCAN's, and its conduction-band bottom 0.56 eV above r²SCAN's, whose gap is 5.02 eV with the supercell's settings. Unless it is said below, a deep level stays put while those edges move, so its depth changes by that edge's shift.", "The formation energies and levels are from single points in our DFT code with r²SCAN, at the same k-point, on the structures that VASP relaxed: the perfect cell's and the defect's at charges of +2, +1, 0, −1 and −2, and also as the trapped hole distorts it. The elements' energies are our DFT code's too, as the chemical potentials are. The structures, the spins, the orbitals that decide which states count and the relaxation that follows a capture are VASP's. So are r²SCAN's own gap and band edges above.", "With r²SCAN, VASP also ran the states that are stable or nearly so in a larger supercell, of 200 atoms whose images lie 15.8 Å apart, but not every run there finished and came to rest. So they all keep the first cell's energies.", "At a charge of 0, it has 6 O at 2.23 to 2.50 Å, where La had 6 O at 2.37 to 2.79 Å (of which 1 O is now 3.40 Å away), and lies 0.3 Å off the site. At a charge of +2, it has 6 O at 2.13 to 2.42 Å, where La had 6 O at 2.37 to 2.79 Å (of which 2 O are now 3.25 to 3.29 Å away), and lies 0.5 Å off the site, and 2 O atoms have moved 0.8 Å off their sites, and two O have formed a bond of 1.53 Å. At a charge of −2, it has 6 O at 2.22 to 2.49 Å, where La had 6 O at 2.37 to 2.79 Å (of which 1 O is now 3.48 Å away), and lies 0.3 Å off the site, and one O atom has moved 1.0 Å off its site.", "These energies put the crystal 16 meV per atom above its competing phases of other formulas, which is within the functional's error, so it is taken as level with them, which narrows the chemical potentials' range or fixes them.", "The following capture's numbers are only for information, and aren't settled, since the energy of one of its two charges isn't. At a charge of −2 the defect can capture a hole from the valence-band top, which frees 5.42 eV. The atoms then move, by 3.8 amu^½ Å in mass-weighted distance, and give 0.74 eV to phonons, so the emission peaks at 4.68 eV. Of that relaxation, 0.29 eV is the correction for the cell's size, mostly for the ions' polarisation beyond it. The motion and its forces are only those within the cell. By the forces that set off that motion, the phonons' mean energy is 50 meV. That makes the band 0.45 eV wide at half its height in the cold, and 0.52 eV at 300 K. The classical barrier to capture and the Huang–Rhys factor are too sensitive to the small forces that were left on the initial structure to be given. Any error in HSE06's gap passes into these energies. This capture is at the level (−1/−2), 5.42 eV above the valence-band top and 0.89 eV below the conduction-band bottom. That isn't among the levels above, since the state at a charge of −1 misses being stable by 0.02 eV where it comes nearest. In that state, with one unpaired electron and 70% of the atoms' spin on one La and two Y, it has 6 O at 2.22 to 2.51 Å, where La had 6 O at 2.37 to 2.79 Å (of which 1 O is now 3.46 Å away), and lies 0.3 Å off the site, and one O atom has moved 0.8 Å off its site. Stiff modes rule the phonons' mean energy, so a Huang–Rhys factor made from it would be a lower bound. The hole is taken from its band's edge, though by this method it first traps itself in this crystal, by 0.43 eV, which would lower the zero-phonon line by as much. In our tests in GaN, this method's emission peaks were 0.15 to 0.9 eV too low.", "Much of the conduction-band bottom lies on La, whose 4f levels r²SCAN misplaces, so the defect's levels are less sure than usual.", "The last two holes at a charge of +2 were also put into the perfect crystal, with their distortion, and relaxed as the defect was. That test has VASP's energies. Their level there is 0.64 eV above the valence-band top. The defect's own level can't be set directly against that, since its size correction puts the whole charge at the guest. With the guest and the pair corrected as two point charges instead, the defect binds each hole 0.12 eV more deeply than the perfect crystal does. The crystal may also hold a deeper pair of another kind, which wasn't sought. The last two electrons at a charge of −2 were also put into the perfect crystal, with their distortion, and relaxed as the defect was. That test has VASP's energies. Their level there is 5.60 eV above the valence-band top. The defect's own level can't be set directly against that, since its size correction puts the whole charge at the guest. With the guest and the pair corrected as two point charges instead, the defect binds each electron 0.13 eV more deeply than the perfect crystal does. The crystal may also hold a deeper pair of another kind, which wasn't sought.", "At a charge of +2 the last two holes are bound hardly more deeply, if at all, than a pair that the perfect crystal holds by itself. So they may well be the host's, and that charge isn't counted. At a charge of −2 the last two electrons are bound hardly more deeply, if at all, than a pair that the perfect crystal holds by itself. So they may well be the host's, and that charge isn't counted. Whether a charge more positive than 0 is stable isn't known, since that turns on an energy that this method can't give. Whether a charge more negative than 0 is stable isn't known, since that turns on an energy that this method can't give.", "These numbers aren't settled, and are only for information. With the Fermi level at the valence-band top, the formation energy came out at −1.07 eV at a charge of +2, −0.14 eV at +1, 5.97 eV at −1 and 11.39 eV at −2. Counted from the valence-band top, the runs put the level (+2/0) at 0.80 eV and the level (0/−2) at 5.44 eV.", "An electron that might trap itself beside it wasn't sought. This Y has its usual valence at a charge of 0, so at −2 the last electrons may be trapped on the host's atoms beside it. This Y has no valence electron left to give once the defect's charge is 0, so at +2 the further holes are on the host's atoms. Only the nearest neighbours are listed, so longer bonds may be left out. HSE06 often makes so wide a gap too narrow, by a few tenths of an eV or, in the widest, by over 2 eV, so levels may lie further from one edge or both than is given, and one just inside the true gap may be missed. The edges' error also passes into the formation energies of charged states, and of those with a shallow or localised carrier."]}, "run_times": {"this_property": ["Our DFT code, r²SCAN single point, 8 runs: from 6 s (20 atoms, 36 k-points) to 84 s (80 atoms, 1 k-point, spin-polarised, charged cell) on 4 vCPUs, summing to 5.8 min.", "Our DFT code, HSE06 single point with band energies (20 atoms, 24 k-points, bands at 8 k-points): 1.9 min on 16 vCPUs (AMD EPYC).", "Our DFT code, r²SCAN single point with band energies, 2 runs (20 atoms, 64 k-points): 11 s (bands at 4 k-points) and 24 s (bands at 14 k-points) on 4 vCPUs.", "Our DFT code, r²SCAN DFPT Γ-point phonons, permittivity and Born charges with their ground state (20 atoms, 36 k-points, further k-points of its own for the field's response): 5 s on one H100 GPU.", "pydefect, finite-size charge corrections, 62 runs: 2 to 6 s each on 4 vCPUs, summing to 2.6 min.", "Its runs, timed or not, include those on the perfect crystal, and any on an element, but not those behind its hull of competing phases."]}}